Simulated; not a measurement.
{"what": "Modifying a surface, as before an etch: added HF, on hydroxylated α-Al₂O₃(0001), with 15.3 bridging OH per nm²", "coverage": "8 HF molecules in the cell, which is 5.8 per nm², or 8/7 for each (1×1) cell of the unreconstructed face", "series": "The coverage changes, through 1, 2, 4, 6 and 8 in the cell.", "method": "Plane-wave PAW DFT in our DFT code, with a smooth cutoff centred on 570 eV, a Γ-centred 2×2 mesh, a dipole correction, and Gaussian smearing of 0.02 eV, extrapolated to zero. Slabs and gases were relaxed in r²SCAN+rVV10. RPBE, rev-vdW-DF2 and HSE06 are single points on the r²SCAN+rVV10 structures and lattice, and of those only rev-vdW-DF2 has dispersion. The cell keeps the untreated lattice, so a modified layer can be strained. Energies have no zero-point, thermal or spin–orbit terms, and none is a barrier. Each slab's energy had a search for lower electronic states, spin-polarised ones included (a lighter one in HSE06). Each gas is the lowest of a few shapes, in each functional's own lowest spin, which needn't be the measured ground state.", "starting_surface": "Al₄₉H₂₁O₈₄, over 137.0 Å². The slab was cut from the bulk crystal, with 4 Al–O₃–Al layers, of which the lowest is held. Each outer Al was replaced by three H. Its back is bare and relaxed.", "search": "Basin hopping with short anneals, on the learned potentials PET-MAD-XS and PET-MAD-S (1.6), which have no spin, tried 11,436 structures, with the added atoms on the surface, in its bonds and beneath it. From the lowest, 400 more were tried on another learned potential. The lowest structures with other added elements were also tried here, first on a learned potential. The surface's own atoms could move, but none was added or lost. A structure didn't count if a molecule had come off (but for a hydride that hydrogen bonds hold), if two like added atoms had bonded, if one lay among the held atoms, or if it stood over 6 Å above the starting top. DFT calculated 20 of them and relaxed 15, with PET-MAD-S choosing the optimiser's steps. The lowest in this cell needn't be the real surface's form, nor one that it can reach.", "known_errors": "This surface's values haven't been checked against measurements. On elemental metals, r²SCAN+rVV10 overbound 14 measured adatoms by a mean 12% of their bonds (0.41 eV), and RPBE erred by 5%. Against nine measured enthalpies of reactions among main-group gases, the bare electronic energies were off by a mean 2% (0.16 eV) in r²SCAN+rVV10, 8% in RPBE, 5% in rev-vdW-DF2 and 2% in HSE06. Against four of tungsten's fluorides, which also lack spin–orbit coupling, r²SCAN+rVV10 overbound by a mean 7% (0.9 eV). Removal energies haven't been checked against measurements, and aren't etch rates. They can jump by several eV between coverages, with how well the hole heals. Of about 1,600 whose remaining atoms another calculation also reached, a fifth were over 10% lower with the rest in its lowest known form. RPBE's removal energies can be far below the others'. In one test each on Si, TiN and HfO₂, relaxing the slabs in RPBE at its own volume raised them by 1, 5 and 19% (up to 0.65 eV), which closed under a fifth of that difference. A second search, twice as hard and from another seed, ended over 0.05 eV a cell above or below the first in 3 of 78 plain overlayers, and in 33 of 76 rebuilt layers. Those 33 differed by a median 3% of the mean reaction energy (0.04 eV), and four by over 10%. On the same structures and one k-point, VASP differed from our DFT code by a mean 0.7% in both 173 reaction energies (0.01 eV) and 100 removal energies (0.03 eV). Lower structures can still have been missed. A rebuilt layer's shift of levels depends on the structure that its search ended in, which all the methods share. In 76 such layers a second search moved it by a mean 22% (0.24 eV) in r²SCAN+rVV10, and by up to 2 eV, with a change of sign. It moved 78 plain overlayers' shifts by a mean 4%, and seven of those by 0.05 to 0.5 eV.", "lowest_structure_in_r²SCAN+rVV10": "Back bonds broken in the cell: 16 (16 of them to the starting surface's bridging OH, NHₓ or F). Added atoms that lie beneath a neighbour, other than H on N, O or a halogen: 0. Still whole: 0 of the 8 HF. Formed, and still on the surface: 8 H₂O.", "reaction_energies_eV (negative is downhill)": [{"reaction": "HF(g) → HF(surface, split or whole)", "mean_from_the_starting_surface": {"r²SCAN+rVV10": -1.32, "RPBE": -1.04, "rev-vdW-DF2": -1.23, "HSE06": -1.16}, "methods_on_its_sign": "they agree", "mean_from_6_to_8_in_the_cell": {"r²SCAN+rVV10": -1.23, "RPBE": -0.95, "rev-vdW-DF2": -1.14, "HSE06": -1.07}}], "taking_off_an_atom": {"about": "The energy to take one atom of the surface into the gas, alone or with ligands from within 5 Å. PET-MAD-S ranked up to 12 unlike atoms that have enough within that reach, mostly with only their own and the nearest others, and DFT relaxed what the easiest of those left behind. That had no further search, so each value is an upper bound on its reaction's energy in this cell. A lone atom was taken from a modified site. Bonds and moves are net changes, since a like atom can drop into the hole. Only these products were tried.", "from_this_surface": [{"leaves_as": "AlF₃(g)", "its_unpaired_electrons_in_r²SCAN+rVV10": 0, "energy_eV": {"r²SCAN+rVV10": 4.85, "RPBE": 2.67, "rev-vdW-DF2": 4.13, "HSE06": 3.89}, "methods_on_the_sign": "they agree", "bonds_cut": {"Al–O": 5, "Al–F": 5}, "net_bonds_gained_by_the_rest": {"Al–O": 3}, "its_ligands": "It had 1 of its 3 ligands, and took 2 from other atoms.", "atoms_tried": 12, "largest_move_of_the_rest_Å": 2.94}, {"leaves_as": "H₂O(g)", "its_unpaired_electrons_in_r²SCAN+rVV10": 0, "energy_eV": {"r²SCAN+rVV10": 0.85, "RPBE": 0.39, "rev-vdW-DF2": 0.78, "HSE06": 0.61}, "methods_on_the_sign": "they agree", "its_ligands": "It had 2 of its 2 ligands already.", "atoms_tried": 12, "largest_move_of_the_rest_Å": 0.39}]}, "the_modified_layer": {"about": "All in r²SCAN+rVV10, as means over each group. For the surface's own atoms, two numbers are the values before and after the modification. Bonds are judged by distance. A back bond joins two of the starting surface's atoms, other than H and terminal groups, and counts as broken once it's 25% longer or another atom has gone into it. ICOHP (more negative for a stronger covalent bond, and not a bond energy) and the bond order ICOBI come from our DFT code's own, still provisional projection, and compare only between bonds of the same elements. Bader's charges are left out where their basins are in doubt. Löwdin's depend on the projection, and show only trends.", "added_atoms": [{"atoms": "8 F, bonded to 2 Al", "height_over_those_Å": 1.0, "Bader_charge_e": -0.91, "Löwdin_charge_e": -0.48, "F–Al": {"length_Å": 1.841, "range_Å": [1.76, 1.93], "ICOHP_eV": -4.95, "ICOBI": 0.34}}, {"atoms": "8 H, bonded to 1 O", "height_over_those_Å": 0.35, "Bader_charge_e": 0.61, "Löwdin_charge_e": 0.42, "H–O": {"length_Å": 0.972, "ICOHP_eV": -9.2, "ICOBI": 0.77}}], "lowest_and_highest_added_atom_over_the_starting_top_Å": [-0.96, 2.27], "mean_distance_to_the_nearest_like_added_atom_Å": {"F": 3.01, "H": 2.65}, "the_surface's_atoms": [{"atoms": "12 Al, bonded to 1 F of the added atoms", "rise_Å": 0.01, "Bader_charge_e": [2.6, 2.61], "change_of_Löwdin_charge_e": 0.03, "back_bonds_an_atom": {"before": 6.0, "kept": 5.0, "broken": 1.0}, "kept_back_bonds": {"to": "O", "length_Å": [1.896, 1.888], "ICOHP_eV": [-4.78, -4.88], "ICOBI": [0.396, 0.406]}}, {"atoms": "2 Al, bonded to 2 F of the added atoms", "rise_Å": -0.06, "Bader_charge_e": [2.6, 2.61], "change_of_Löwdin_charge_e": 0.05, "back_bonds_an_atom": {"before": 6.0, "kept": 4.0, "broken": 2.0}, "kept_back_bonds": {"to": "O", "length_Å": [1.901, 1.873], "ICOHP_eV": [-4.73, -5.0], "ICOBI": [0.394, 0.413]}}, {"atoms": "8 lifted O, bonded to 1 H of the added atoms", "rise_Å": 2.47, "Bader_charge_e": [-1.47, -1.23], "change_of_Löwdin_charge_e": 0.05, "back_bonds_an_atom": {"before": 2.0, "kept": 0.0, "broken": 2.0}}], "broken_back_bonds_in_the_cell": 16, "held_by_hydrogen_bonds_alone": {"H₂O": 8}}, "levels_eV": {"about": "The edges are the highest filled and lowest empty levels on the mesh, from the vacuum over the top face. The whole slab's are often states of its untreated back, so the upper half's take only levels with a third or more of their weight above about the starting slab's middle, and can jump by 1 eV or more as a level crosses that share. They are a thin slab's, which may be surface states, and aren't the bulk's ionisation energy or electron affinity.", "edges": {"r²SCAN+rVV10": {"before": {"whole_slab": [-5.57, -0.57], "upper_half": [-5.71, -0.57]}, "after": {"whole_slab": [-6.99, -1.51], "upper_half": [-7.13, -0.94]}}, "HSE06": {"before": {"whole_slab": [-6.32, -0.63], "upper_half": [-6.5, -0.63]}, "after": {"whole_slab": [-7.82, -1.52], "upper_half": [-7.99, -0.97]}}}, "rise_of_the_vacuum_level_over_the_held_atoms'_potential": {"r²SCAN+rVV10": 1.42, "RPBE": 1.37, "rev-vdW-DF2": 1.36, "HSE06": 1.49}}, "other_structures": {"others_that_r²SCAN+rVV10_relaxed_to_within_0.01_to_0.2_eV_a_cell": 6, "some_with_other_sites_or_bonds (which needn't be the next lowest)": [{"r²SCAN+rVV10_energy_above_this_one_eV_a_cell": 4.19, "added_atoms": "7 F bonded to 1 H; 7 H bonded to 1 F; 1 F held by hydrogen bonds alone; 1 H bonded to 1 O. Broken bonds of the surface's own: 0."}]}, "structure": {"about": "Relaxed in r²SCAN+rVV10, in Cartesian Å, and without its 70 deepest atoms.", "cell": [[12.576, 0.0, 0.0], [-6.288, 10.891, 0.0], [0.0, 0.0, 27.0]], "added": ["H 0.40 9.66 11.74", "H -3.94 6.99 11.73", "H 4.02 8.45 11.57", "H 6.36 9.94 11.39", "H 0.90 1.36 11.38", "H 2.47 6.19 11.37", "H 0.88 3.77 11.27", "H -3.04 9.15 11.04", "F 2.48 1.99 8.55", "F 7.68 3.07 8.55", "F 6.77 7.74 8.55", "F -0.39 1.52 8.54", "F 0.64 4.36 8.54", "F 2.27 9.24 8.54", "F -2.92 8.26 8.53", "F 1.59 6.66 8.51"], "others": ["H -3.36 10.58 11.47", "O 1.20 0.42 11.29", "O 3.23 8.04 11.17", "O 5.89 9.10 11.15", "O -2.63 10.02 11.14", "H 6.61 8.46 11.06", "H 1.71 9.13 11.06", "O 1.96 5.44 11.01", "O -4.18 7.56 11.00", "O 0.36 3.00 10.98", "O 0.89 9.64 10.91", "H 1.39 5.87 10.36", "H 1.33 0.32 10.32", "H 3.55 7.87 10.26", "H -3.97 7.04 10.19", "H 0.54 2.94 10.04", "H -2.43 10.71 9.53", "H -1.75 3.31 9.52", "H 5.39 9.51 9.51", "H 7.18 0.13 9.51", "H 2.86 4.71 9.49", "H 6.19 4.81 9.49", "H -0.05 9.09 9.48", "H 8.97 5.00 8.83", "H 9.90 0.27 8.77", "H -4.59 9.60 8.77", "H 5.29 1.76 8.73", "H -0.64 6.95 8.67", "H 4.36 6.42 8.67", "O 8.71 5.92 8.66", "O -4.78 10.54 8.64", "O -1.96 3.58 8.62", "O 9.66 1.20 8.62", "O 4.19 7.38 8.61", "O 5.13 2.71 8.61", "O 7.01 0.41 8.60", "O 5.16 9.77 8.59", "O -1.31 6.25 8.59", "O 6.07 5.10 8.58", "O -2.21 10.87 8.58", "O 3.13 4.65 8.56", "O -0.26 8.86 8.55", "Al 3.61 3.11 7.75", "Al 8.12 1.54 7.74", "Al -0.89 4.72 7.72", "Al 7.19 6.21 7.71", "Al 6.28 10.89 7.71", "Al -1.77 9.37 7.71", "Al 2.69 7.78 7.66", "Al 10.78 2.10 7.41", "Al 2.70 0.51 7.41", "Al 6.27 3.61 7.40", "Al 5.37 8.31 7.40", "Al -2.68 6.75 7.40", "Al 0.88 9.86 7.38", "Al 1.82 5.17 7.32", "O 5.80 6.70 6.48", "O -2.29 5.15 6.48", "O 6.71 2.03 6.48", "O 8.30 7.19 6.48", "O -0.61 3.24 6.48", "O 1.11 0.96 6.48", "O 9.20 2.52 6.48", "O 7.46 4.78 6.47", "O 11.20 0.49 6.47", "O 3.86 1.67 6.47", "O 4.69 4.08 6.47", "O 6.56 9.44 6.47", "O 8.37 0.10 6.46", "O -3.19 9.82 6.46", "O -1.52 7.91 6.46", "O 2.20 3.58 6.46", "O 3.80 8.74 6.45", "O 0.23 5.64 6.45", "O -0.68 10.30 6.45", "O 1.31 8.26 6.45", "O 2.97 6.34 6.44", "Al 0.90 2.58 5.62", "Al 8.98 4.15 5.62", "Al 5.39 1.04 5.62", "Al -4.49 8.82 5.62", "Al 3.60 10.38 5.61", "Al 4.50 5.70 5.61", "Al -0.01 7.27 5.61"]}, "run_times": ["r²SCAN+rVV10 relaxation of the starting surface in our DFT code, with other functionals' single points (154 atoms): 401 s on 16 vCPUs (AMD EPYC).", "r²SCAN+rVV10 relaxations of a gas in our DFT code, with other functionals' single points, 3 runs (2 to 4 atoms): 85 to 1,851 s each on 8 vCPUs (AMD EPYC).", "relaxations with the treatment undone, on the learned potential PET-MAD-S (1.6): 28 s on 16 vCPUs (AMD EPYC).", "HSE06 single points in our DFT code, from r²SCAN+rVV10's states, 2 runs (154 to 170 atoms): 37 to 89 s each on one H100.", "basin hopping on the learned potentials PET-MAD-XS and PET-MAD-S (1.6), 2 runs (170 atoms): 7,170 to 9,844 s each on 16 vCPUs (AMD EPYC).", "random changes to structures, with no calculation, 2 runs: 10 to 13 s each on 4 vCPUs (Intel Xeon).", "relaxations with a learned potential, and not DFT, 3 runs (170 atoms): 2 to 56 s each on one shared H100.", "r²SCAN+rVV10 relaxations of a coverage's candidates in our DFT code, with other functionals' single points (170 atoms): 2,506 s on 16 vCPUs (Intel Xeon).", "r²SCAN+rVV10 relaxations of the surfaces that products leave behind, in our DFT code, with other functionals' single points (166 atoms): 2,339 s on 16 vCPUs (AMD EPYC)."]}